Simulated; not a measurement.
{"material": "amorphous SiO₂/largely crystalline HfO₂ with an oxide layer of Sn", "family": "dipole layers between amorphous silica and largely crystalline hafnia", "design": {"dopant": "Sn", "codopant": null, "share": 50}, "added_cations_1e14_per_cm2": {"Sn": 7.26}, "method": "Learned potentials made this structure. NEP89 quenched the two films, and PET-MAD relaxed them, and then, with every mass set to 25 u, melted the middle of the stack at 5000 K, held it at 3200 K for 4.5 ps, cooled it to 1400 K in 9 ps and then to 100 K, and relaxed it. r²SCAN at 500 eV (PAW, Γ point, dipole correction) then relaxed it for up to 12 steps, towards 0.12 eV/Å. Atoms tagged 0 stayed where the potentials put them, and those tagged 2 moved as one body. The undoped stacks' and crystalline oxides' values were calculated beforehand in the DFT code, with the same PAW files. A threshold shift is the vacuum step of a blank, which is the same stack with a layer of HfO₂, less this stack's.", "check_against_measurements": "This method missed its check: for six elements, differences between mean shifts were 0.32 V off, where 0.25 was allowed and predicting no change gives 0.44. That supports a large change's direction, and not its size. The other quantities are unchecked. No measured shift was compared for Sn.", "limits": "There is no silicon channel, gate metal or fixed charge, and the layer was put at the interface by hand. The potentials have no explicit long-range electrostatics. PET-MAD's energies favour large dipoles more than r²SCAN's do, so it probably exaggerates differences between layers. The slab's free faces can set its gap. The melt's height is fixed by an assumed volume for each oxide, which the added thickness mostly repeats.", "note": "This is one small glass. Its step scatters from glass to glass by 0.6 to 1.2 V, depending on the layer, so only the mean of many is a prediction. A state's shares are as the DFT code divides it among the atoms, and another division would give other shares.", "zero_of_the_shifts": "The blank only adds HfO₂ to HfO₂, which should shift nothing, yet its vacuum step lies 0.26 ± 0.05 V from that of the stack with no layer, for an unknown cause. So the zero of these shifts is unsure by about that much, and those from the blank were mostly more negative than the measured ones. This layer's mean shift is negative from the blank and positive from the stack with no layer, so the calculation doesn't show which way it moves a threshold.", "threshold_shift_of_all_cells_V": {"mean": -0.005, "standard_error": 0.066, "cells": 121, "mean_from_the_stack_with_no_layer": 0.246}, "r2SCAN": {"vacuum_step_hafnia_less_silica_eV": -1.32, "slab_gap_eV": 2.069, "highest_filled_state_shares": {"Si": 0.0, "O": 0.56, "Hf": 0.04, "Sn": 0.39}, "lowest_empty_state_shares": {"Si": 0.02, "O": 0.58, "Hf": 0.04, "Sn": 0.37}, "threshold_shift_V": -0.532, "largest_force_left_eV_per_angstrom": 1.208, "dopants": {"Sn": {"effective_coordination_number": 4.87, "oxygen_bond_angstrom": 2.064, "share_of_its_oxygens_on_Si": 0.23, "share_of_its_oxygens_on_Hf": 0.62}}, "Si_O_Si_bridges": 43, "oxygens_on_one_Si": 10, "O_O_bonds": 1}, "structure_from_the_learned_potentials": {"cell_angstrom": [10.5, 10.5, 29.0], "elements": "Si Si Si O O O O O Si O O O O O O O O O Si O Si O O O Si O O O O O Si O Si O O Si Si O Si Si Si O O O Si O O O Si O O Si O Si Si O O O O O O O O Si O O O Si Si O Si Si Hf O O Hf Hf O Hf O O O O O O Hf O Hf O Hf Hf O O Hf Hf O O O O Hf O O Hf O O O O Hf Hf Hf O Hf O O O O O Hf O O O O O Hf O Hf Hf O Hf O O O Hf O Hf O O O O O Hf O O O Sn O O Sn Sn O Sn O O O Sn O O O O Sn Sn O O O O O O Sn", "tags": "101000110010010110110100101010110101100011110110011011010001100101011000122122212221121222221212122211121121112211112121112121221111222221211121111111111111111111111111", "positions_angstrom": [[4.995, 8.345, 11.091], [5.356, 6.507, 5.762], [5.455, 1.75, 9.091], [4.18, 5.397, 5.601], [1.628, 4.806, 5.53], [1.114, 8.47, 7.696], [4.381, 2.54, 10.036], [4.595, 4.942, 12.904], [8.049, 5.33, 5.974], [6.78, 2.412, 8.427], [9.195, 1.622, 14.131], [6.089, 2.103, 5.91], [2.906, 4.525, 7.825], [2.796, 3.17, 11.921], [0.042, 10.028, 5.898], [8.489, 2.918, 10.822], [5.404, 6.993, 11.847], [6.75, 5.894, 5.169], [3.114, 5.525, 9.111], [5.731, 9.445, 12.004], [1.043, 8.726, 6.104], [5.584, 8.143, 9.594], [2.514, 9.02, 5.545], [9.442, 9.755, 8.23], [9.841, 2.092, 10.5], [4.476, 9.098, 7.448], [3.425, 8.672, 10.874], [7.927, 3.803, 6.482], [4.701, 1.338, 12.295], [8.487, 1.21, 6.679], [8.221, 4.515, 10.947], [2.538, 0.673, 10.917], [0.017, 8.71, 8.854], [0.009, 4.496, 15.283], [3.513, 2.834, 5.888], [3.55, 1.886, 11.276], [8.804, 0.626, 12.899], [0.571, 7.324, 5.444], [4.574, 1.642, 6.262], [4.758, 7.742, 8.282], [5.245, 5.434, 11.48], [9.833, 1.856, 8.834], [6.039, 0.618, 10.096], [6.635, 4.691, 11.171], [0.358, 5.767, 5.883], [0.553, 3.099, 10.778], [0.88, 9.223, 10.169], [5.62, 6.753, 7.345], [9.351, 6.058, 8.408], [1.92, 5.241, 10.229], [8.795, 5.066, 9.542], [4.083, 9.208, 5.868], [4.408, 5.3, 10.089], [1.588, 4.145, 11.386], [9.804, 0.37, 7.102], [9.718, 7.384, 9.248], [4.896, 7.964, 5.143], [0.142, 5.61, 7.503], [4.504, 1.344, 7.866], [7.287, 1.023, 12.463], [9.493, 3.428, 19.279], [0.369, 1.413, 7.806], [4.37, 0.25, 5.444], [4.303, 5.777, 14.295], [9.456, 5.36, 5.147], [1.823, 9.339, 12.762], [3.315, 7.041, 8.449], [2.104, 9.592, 11.196], [5.986, 0.5, 11.717], [8.207, 6.273, 7.294], [3.06, 4.377, 6.202], [7.349, 2.369, 6.891], [4.758, 6.198, 19.546], [9.926, 5.157, 23.801], [6.429, 7.964, 23.856], [8.209, 1.731, 19.607], [1.179, 9.115, 23.425], [9.928, 10.407, 23.802], [8.176, 3.865, 23.43], [3.0, 0.911, 20.182], [1.178, 7.646, 22.035], [1.176, 5.121, 21.843], [2.926, 5.158, 23.796], [0.271, 8.696, 18.971], [6.048, 1.224, 20.04], [2.928, 1.282, 22.326], [8.788, 9.578, 13.368], [8.179, 9.114, 23.43], [6.424, 2.715, 23.857], [6.426, 1.278, 22.332], [1.177, 3.866, 23.424], [8.175, 2.394, 22.043], [8.872, 5.047, 17.422], [2.928, 6.532, 22.326], [8.786, 8.283, 18.98], [4.686, 10.371, 21.844], [6.727, 0.763, 15.484], [2.928, 7.968, 23.852], [4.683, 5.122, 21.845], [4.678, 3.865, 23.427], [4.548, 2.908, 16.968], [4.026, 4.194, 19.172], [3.247, 4.449, 17.294], [8.178, 7.644, 22.04], [5.109, 8.294, 19.134], [3.437, 7.123, 14.11], [8.177, 5.118, 21.846], [4.084, 8.574, 17.159], [1.256, 0.003, 19.593], [1.726, 7.271, 18.596], [4.68, 7.646, 22.038], [9.925, 1.279, 22.329], [4.936, 0.13, 17.774], [1.4, 5.293, 18.087], [7.764, 10.06, 19.016], [1.721, 1.752, 14.374], [8.177, 10.369, 21.847], [8.077, 5.178, 19.466], [6.427, 5.156, 23.804], [9.987, 0.95, 20.162], [7.062, 3.458, 19.968], [3.369, 9.786, 15.58], [1.176, 10.371, 21.842], [10.443, 3.936, 17.588], [9.93, 7.967, 23.853], [4.582, 10.147, 19.763], [4.681, 9.115, 23.427], [1.175, 2.394, 22.035], [2.072, 8.507, 14.569], [2.904, 6.695, 20.168], [8.744, 9.275, 16.807], [9.502, 6.611, 20.002], [6.429, 6.529, 22.33], [4.678, 2.396, 22.037], [9.927, 6.53, 22.328], [6.428, 10.405, 23.805], [2.929, 10.408, 23.795], [8.967, 5.238, 12.192], [2.925, 2.718, 23.85], [6.589, 6.36, 20.288], [5.561, 2.918, 18.726], [7.703, 7.057, 17.981], [9.928, 2.717, 23.854], [7.654, 4.15, 15.152], [1.673, 3.705, 14.496], [6.279, 4.887, 18.06], [3.259, 4.741, 15.132], [6.875, 10.102, 17.16], [8.019, 2.304, 15.656], [0.495, 9.77, 15.289], [7.166, 5.766, 16.401], [1.744, 3.198, 16.626], [5.511, 5.936, 15.314], [1.319, 0.821, 17.858], [4.459, 1.218, 15.328], [9.754, 2.144, 16.683], [7.308, 1.956, 17.727], [1.107, 4.767, 12.838], [9.774, 0.864, 11.574], [9.61, 5.654, 13.964], [9.313, 8.649, 15.007], [2.08, 7.827, 16.686], [8.289, 6.829, 14.988], [3.876, 6.449, 17.688], [2.806, 9.153, 18.918], [0.227, 7.342, 14.279], [5.897, 8.546, 16.388], [0.824, 1.067, 16.018]]}, "structure_after_r2SCAN": {"cell_angstrom": [10.5, 10.5, 29.0], "elements": "Si Si Si O O O O O Si O O O O O O O O O Si O Si O O O Si O O O O O Si O Si O O Si Si O Si Si Si O O O Si O O O Si O O Si O Si Si O O O O O O O O Si O O O Si Si O Si Si Hf O O Hf Hf O Hf O O O O O O Hf O Hf O Hf Hf O O Hf Hf O O O O Hf O O Hf O O O O Hf Hf Hf O Hf O O O O O Hf O O O O O Hf O Hf Hf O Hf O O O Hf O Hf O O O O O Hf O O O Sn O O Sn Sn O Sn O O O Sn O O O O Sn Sn O O O O O O Sn", "tags": "101000110010010110110100101010110101100011110110011011010001100101011000122122212221121222221212122211121121112211112121112121221111222221211121111111111111111111111111", "positions_angstrom": [[5.101, 8.257, 11.046], [5.356, 6.507, 5.762], [5.462, 1.731, 9.086], [4.18, 5.397, 5.601], [1.628, 4.806, 5.53], [1.114, 8.47, 7.696], [4.418, 2.51, 10.074], [4.624, 4.703, 12.612], [8.049, 5.33, 5.974], [6.78, 2.412, 8.427], [9.264, 1.355, 13.987], [6.089, 2.103, 5.91], [2.906, 4.525, 7.825], [2.778, 3.001, 11.967], [0.042, 10.028, 5.898], [8.697, 2.937, 10.856], [5.472, 6.874, 11.77], [6.75, 5.894, 5.169], [3.182, 5.519, 9.08], [5.828, 9.356, 11.974], [1.043, 8.726, 6.104], [5.679, 8.095, 9.546], [2.514, 9.02, 5.545], [9.442, 9.755, 8.23], [9.988, 2.124, 10.363], [4.476, 9.098, 7.448], [3.536, 8.582, 10.795], [7.927, 3.803, 6.482], [4.802, 1.255, 12.301], [8.487, 1.21, 6.679], [8.29, 4.493, 10.868], [2.658, 0.554, 10.892], [0.017, 8.71, 8.854], [0.19, 4.354, 15.127], [3.513, 2.834, 5.888], [3.623, 1.781, 11.299], [8.942, 0.518, 12.604], [0.571, 7.324, 5.444], [4.574, 1.642, 6.262], [4.758, 7.742, 8.282], [5.337, 5.334, 11.296], [9.787, 1.82, 8.746], [6.009, 0.535, 10.034], [6.704, 4.556, 11.013], [0.358, 5.767, 5.883], [0.792, 3.054, 10.371], [0.943, 9.181, 10.125], [5.62, 6.753, 7.345], [9.351, 6.058, 8.408], [2.111, 5.254, 10.308], [8.842, 4.986, 9.453], [4.083, 9.208, 5.868], [4.578, 5.265, 9.868], [1.667, 4.041, 11.3], [9.804, 0.37, 7.102], [9.71, 7.382, 9.251], [4.896, 7.964, 5.143], [0.142, 5.61, 7.503], [4.504, 1.344, 7.866], [7.422, 0.964, 12.261], [9.618, 3.401, 18.891], [0.369, 1.413, 7.806], [4.37, 0.25, 5.444], [4.397, 5.47, 14.042], [9.456, 5.36, 5.147], [1.888, 9.133, 12.639], [3.315, 7.041, 8.449], [2.201, 9.481, 11.115], [6.054, 0.412, 11.656], [8.207, 6.273, 7.294], [3.06, 4.377, 6.202], [7.349, 2.369, 6.891], [5.002, 6.118, 19.129], [10.174, 5.041, 23.31], [6.678, 7.848, 23.365], [8.402, 1.674, 19.039], [1.428, 8.999, 22.934], [10.176, 10.291, 23.311], [8.425, 3.748, 22.938], [3.187, 0.886, 19.656], [1.426, 7.529, 21.543], [1.425, 5.005, 21.352], [3.175, 5.041, 23.305], [0.182, 8.717, 18.945], [6.267, 1.072, 19.581], [3.176, 1.165, 21.835], [8.996, 9.426, 12.757], [8.428, 8.998, 22.938], [6.673, 2.598, 23.366], [6.675, 1.162, 21.84], [1.426, 3.749, 22.933], [8.424, 2.277, 21.552], [8.957, 5.098, 17.056], [3.177, 6.415, 21.835], [8.702, 8.213, 19.215], [4.935, 10.254, 21.353], [6.53, 0.766, 15.234], [3.177, 7.851, 23.361], [4.932, 5.005, 21.354], [4.927, 3.749, 22.936], [4.599, 2.732, 16.791], [4.196, 4.152, 18.897], [3.308, 4.331, 17.074], [8.427, 7.528, 21.549], [5.233, 8.18, 18.765], [3.48, 6.779, 13.89], [8.425, 5.002, 21.355], [4.074, 8.254, 16.879], [1.365, -0.058, 19.073], [1.535, 7.124, 18.557], [4.929, 7.529, 21.547], [10.174, 1.163, 21.838], [5.058, -0.165, 17.268], [1.506, 5.163, 17.9], [8.03, 10.017, 18.402], [1.505, 1.513, 14.145], [8.426, 10.253, 21.356], [8.299, 5.03, 19.074], [6.676, 5.039, 23.312], [10.179, 0.964, 19.702], [7.209, 3.4, 19.638], [3.542, 9.318, 15.244], [1.425, 10.254, 21.351], [10.574, 3.932, 17.183], [10.179, 7.85, 23.361], [4.684, 10.061, 19.288], [4.93, 8.999, 22.936], [1.424, 2.278, 21.544], [2.135, 8.153, 14.351], [3.096, 6.584, 19.714], [8.73, 9.732, 15.74], [9.904, 6.445, 19.58], [6.678, 6.412, 21.839], [4.927, 2.279, 21.546], [10.176, 6.414, 21.837], [6.677, 10.289, 23.314], [3.178, 10.291, 23.304], [8.956, 5.355, 12.038], [3.174, 2.601, 23.359], [6.95, 6.509, 19.818], [5.664, 2.83, 18.503], [8.095, 7.381, 17.649], [10.177, 2.6, 23.363], [7.947, 4.148, 14.786], [1.782, 3.406, 14.302], [6.468, 5.0, 17.81], [3.396, 4.415, 14.878], [7.01, 9.707, 16.639], [7.925, 2.246, 15.361], [0.595, 9.385, 14.984], [7.202, 6.012, 16.164], [1.829, 3.066, 16.438], [5.682, 5.587, 14.935], [1.311, 0.466, 17.227], [4.365, 1.023, 15.425], [9.647, 2.066, 16.505], [7.322, 2.191, 17.35], [0.994, 4.494, 12.714], [9.988, 0.891, 11.398], [9.549, 5.332, 13.865], [9.399, 8.461, 14.4], [2.068, 7.544, 16.614], [8.287, 6.79, 14.647], [4.185, 6.209, 17.245], [2.863, 9.005, 18.605], [0.264, 7.01, 13.988], [6.044, 8.024, 16.139], [0.297, 0.75, 15.556]]}, "run_times": ["melt and quench of 2 cells with the learned potential PET-MAD, 64 runs (168 atoms): 2,210 to 6,397 s each on 4 vCPUs (AMD EPYC, Intel Xeon).", "r²SCAN relaxation, 126 runs (168 atoms): 108 to 1,826 s each on 16 vCPUs (AMD EPYC, Intel Xeon).", "HSE06 single point, 4 runs (168 atoms): 455 to 894 s each on 16 vCPUs (AMD EPYC, Intel Xeon)."]}